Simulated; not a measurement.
{"formula": "NaLiIn2Te4", "space_group": "I-4", "property": "relaxed structure and formation energy", "method": {"name": "r²SCAN+rVV10", "program": "dft"}, "notes": ["A learned potential took the relaxation's first steps, and DFT finished it. No distortion of lower symmetry was looked for, except any that an order of spins or orbitals brings, so the crystal may be unstable against one.", "The values with spin–orbit coupling rest on a further run, with no atom moved. All the others leave it out.", "The hull is built from a list of measured and predicted phases of these elements, in the same method. Most of those were relaxed by a learned potential and then loosely by DFT, which in a few left the potential's cell as it was.", "A label such as In1 counts that element's sites, in the structure's order.", "The formation energy is relative to bcc Na, bcc Li, fcc In and trigonal Te.", "Our list of phases has no other structure of this formula, so none was compared.", "The gap in r²SCAN+rVV10 is typically 20 to 30% too narrow, by our tests.", "With spin–orbit coupling a gap in r²SCAN+rVV10 is usually too narrow, so it needn't be nearer the real one than the gap without."], "structure": {"cell": {"a": 6.772, "c": 12.32}, "sites": [["Na", "2a", 0, 0, 0], ["Li", "2c", 0, 0.5, 0.25], ["In", "2b", 0, 0, 0.5], ["In", "2d", 0, 0.5, 0.75], ["Te", "8g", 0.2365, 0.2368, 0.3678]], "relaxed_in": "r²SCAN+rVV10", "before_relaxation": {"source": "a calculated one from the Open Quantum Materials Database", "space_group": "I-4", "cell": {"a": 6.771, "c": 12.75}, "sites": [["Na", "2a", 0, 0, 0], ["Li", "2c", 0, 0.5, 0.25], ["In", "2b", 0, 0, 0.5], ["In", "2d", 0, 0.5, 0.75], ["Te", "8g", 0.2352, 0.2393, 0.3675]]}}, "values": {"formation_energy_eV_per_atom": -0.713, "energy_above_hull_meV_per_atom": 25, "cohesive_energy_eV_per_atom": 2.97, "band_gap_eV": 1.84, "gap_is_direct": true, "least_direct_gap_eV": 1.84, "density_g_per_cm3": 4.53, "volume_Å3_per_atom": 35.32, "magnetic_order": "none", "formation_energy_with_spin_orbit_eV_per_atom": -0.709, "band_gap_with_spin_orbit_eV": 1.62, "least_direct_gap_with_spin_orbit_eV": 1.62, "dimensions_of_bonding": 3, "is_polar": false, "nearest_neighbours_Å": {"In–Te": 2.79, "Li–Te": 2.8, "Na–Te": 3.0}, "neighbours": {"Na": "4 Te at 3.00 Å [NaTe₄ tetrahedron, angles 107 to 114°]", "Li": "4 Te at 2.80 Å [LiTe₄ tetrahedron, angles 106 to 118°]", "In1": "4 Te at 2.79 Å [InTe₄ tetrahedron]", "In2": "4 Te at 2.80 Å [InTe₄ tetrahedron, angles 106 to 118°]", "Te": "2 In at 2.79 and 2.80 Å, 1 Li at 2.80 Å and 1 Na at 3.00 Å"}, "lowest_mixture_of_other_formulas": [{"formula": "LiInTe2", "space_group": "I-42d", "share_of_atoms": 0.5, "formation_energy_eV_per_atom": -0.746, "structure_is_from": "the Materials Project"}, {"formula": "NaInTe2", "space_group": "I4/mcm", "share_of_atoms": 0.5, "formation_energy_eV_per_atom": -0.729, "structure_is_from": "the Materials Project"}], "energy_above_that_mixture_meV_per_atom": 25}, "notes_on_the_results": {"notes": ["Through its 4 Te, Na shares corners with 4 Li and 8 In. Through its 4 Te, Li shares corners with 4 Na and 8 In. Through its 4 Te, each In shares corners with 4 Na, 4 Li and 4 In (In–Te–In 110°).", "No moments survive from a start with parallel spins.", "The band gap is direct, at Γ."], "on_the_method": {"known_error": "On compounds with a large volume per atom in our tests, it missed measured formation enthalpies by 0.06 eV per atom and volumes by 1.7% on average. Its competing phases and elements may have used any of our builds. Put on one zero, their energies agreed within 0.13 meV per atom in nine of ten, but about one magnetic run in fifty ended in another state."}}, "run_times": {"relaxation_and_ground_state": ["The learned potential PET-MAD, first guess at the structure, which DFT may not use (8 atoms): 17 s on 4 vCPUs (Intel Xeon).", "r²SCAN+rVV10 single point, 2 runs (8 atoms): 4 s (3×3×3 k-mesh) and 8 s (32 k-points, spin-polarised) on 4 vCPUs (AMD EPYC).", "r²SCAN+rVV10 relaxation (8 atoms, 32 k-points, 6 steps): 12 s on 4 vCPUs (AMD EPYC).", "r²SCAN+rVV10 relaxation (8 atoms, 128 k-points, 2 steps): 7 s on 16 vCPUs (Intel Xeon).", "r²SCAN+rVV10 single point with band energies, 2 runs (8 atoms, 32 k-points): 6 s (bands at 3 k-points) and 14 s (bands at 49 k-points) on 4 vCPUs (AMD EPYC).", "r²SCAN+rVV10+SOC single point with band energies, 2 runs (8 atoms, 3×3×3 k-mesh): 6 s (bands at 9 k-points) and 8 s (with a search for the band edges over many further k-points) on 16 vCPUs.", "Together these used 9.7 vCPU-minutes."]}}